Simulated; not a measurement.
{"formula": "LaMnO3", "space_group": "P4/mbm", "property": "relaxed structure and formation energy", "method": {"name": "r²SCAN+U (U = 1.7 eV on Mn)", "program": "dft", "known_error": "On oxides and halides with a U in our tests, it missed measured formation enthalpies by 0.03 eV per atom and volumes by 1% on average. Its competing phases and elements may have used any of our builds. Put on one zero, their energies agreed within 0.13 meV per atom in nine of ten, but about one magnetic run in fifty ended in another state."}, "notes": ["A learned potential took the relaxation's first steps, and DFT finished it. No distortion of lower symmetry was looked for, except any that an order of spins or orbitals brings, so the crystal may be unstable against one.", "The hull is built from a list of measured and predicted phases of these elements, in the same method. Most of those were relaxed by a learned potential and then loosely by DFT, which in a few left the potential's cell as it was.", "The energies of the metals with a U, and of O₂, F₂ and Cl₂, each have a shift that is fitted to measured formation enthalpies.", "The states at the Fermi level are averaged over about 0.1 eV.", "A label such as O1 counts that element's sites, in the structure's order.", "The formation energy is relative to double hcp La, Mn's fitted energy and O₂'s fitted energy.", "r²SCAN+U can choose the wrong magnetic order, or give one to a crystal that really has none."], "caution": "Some of these results are doubtful; see the notes after them.", "values": {"formation_energy_eV_per_atom": -2.984, "energy_above_hull_meV_per_atom": 26, "band_gap_eV": 0.0, "states_at_fermi_level_per_eV_per_atom": 0.1, "unenhanced_sommerfeld_coefficient_mJ_per_K2_per_mol_of_atoms": 0.24, "density_g_per_cm3": 6.68, "volume_Å3_per_atom": 12.02, "magnetic_order": "ferromagnetic", "kind_of_order_is_decided_in_this_method": false, "net_moment_μB_per_formula_unit": 4.0, "dimensions_of_bonding": 3, "is_polar": false, "nearest_neighbours_Å": {"Mn–O": 1.98, "La–O": 2.53}, "neighbours": {"La": "12 O (4 at 2.53, 4 at 2.75 and 4 at 3.06 Å) [distorted LaO₁₂ cuboctahedron]", "Mn": "6 O (4 at 1.98 and 2 at 1.99 Å) [MnO₆ octahedron]", "O1": "2 Mn at 1.99 Å (180° apart) and 4 La at 2.75 Å", "O2": "2 Mn at 1.98 Å (158° apart) and 4 La (2 at 2.53 and 2 at 3.06 Å)"}, "shortest_distances_of_other_pairs_Å": {"La–Mn": 3.39, "La–La": 3.89, "Mn–Mn": 3.89}, "lowest_mixture_of_other_formulas": [{"formula": "La14Mn13O42", "space_group": "R-3", "share_of_atoms": 0.863, "formation_energy_eV_per_atom": -3.005, "structure_is_from": "the Materials Project"}, {"formula": "MnO", "space_group": "Fm-3m", "share_of_atoms": 0.075, "formation_energy_eV_per_atom": -1.97, "structure_is_from": "the Materials Project"}, {"formula": "La2O3", "space_group": "P-3m1", "share_of_atoms": 0.062, "formation_energy_eV_per_atom": -3.771, "structure_is_from": "the Materials Project"}], "energy_above_that_mixture_meV_per_atom": -9}, "measured": ["Measured on LaMnO3 (perovskite, Pnma): band gap 1.1 eV.", "Measured on LaMnO3 (orthorhombic perovskite, Pnma): band gap 1.3 eV.", "Measured on LaMnO3 (Pnma): density 6.57 g/cm³.", "Measured on LaMnO3 (orthorhombic perovskite, Pnma): density 6.57 g/cm³ (0.02% Mn4+, from lattice constants).", "Measured on LaMnO3 (Pnma): formation enthalpy -1425 kJ/mol (298.15 K, experimental standard enthalpy).", "Measured on LaMnO3 (Pnma): formation enthalpy -1425 kJ/mol, or -2.954 eV/atom (298.15 K, experimental standard enthalpy).", "Measured on LaMnO3 (Pnma): volume 12.14 Å³/atom (diffraction).", "Measured on LaMnO3 (Pnma): volume 12.24 Å³/atom (298 K, diffraction).", "Measured on LaMnO3 (Pnma): volume 12.24 Å³/atom (diffraction)."], "structure": {"cell": {"a": 5.502, "c": 3.971}, "sites": [["La", "2c", 0, 0.5, 0.5], ["Mn", "2a", 0, 0, 0], ["O", "2b", 0, 0, 0.5], ["O", "4g", 0.2009, 0.7009, 0]], "relaxed_in": "r²SCAN+U (U = 1.7 eV on Mn)", "before_relaxation": {"source": "a calculated one from the Alexandria database", "space_group": "P4/mbm", "cell": {"a": 5.566, "c": 4}, "sites": [["La", "2c", 0, 0.5, 0.5], ["Mn", "2a", 0, 0, 0], ["O", "2b", 0, 0, 0.5], ["O", "4g", 0.1939, 0.6939, 0]]}}, "notes_on_the_results": {"notes": ["Through its 12 O, La shares faces with 6 La and 8 Mn, and corners with 12 La. Through its 6 O, Mn shares faces with 8 La, and corners with 6 Mn (Mn–O–Mn 158 to 180°).", "The crystal lies 26 meV per atom above another structure of this formula, a measured one (COD 1006141) in space group Pnma. That structure has a formation energy of −3.010 eV per atom and 12.1 Å³ per atom, and is listed with 20 atoms in its primitive cell. On its own mesh of k-points, that structure's gap is zero in r²SCAN+U (a full calculation may find another magnetic order, and a gap that differs by about 1 eV).", "The Mn ions lie on a symmetry axis and, by a rough count from the net moment, may have their d level partly filled, and no run started from a Jahn–Teller distortion that alternates from ion to ion. So r²SCAN+U could have missed a gap that needs such a distortion, or an order of the orbitals or charges.", "Occupations of the d shells' natural orbitals, out of 1 for each spin, with U = 1.7 eV on Mn: Mn, majority 0.99 × 3, 0.76, 0.75 and minority 0.19, 0.18, 0.07 × 3.", "The electrons with a U may settle in several states, and this is the lowest that a search found in this cell.", "The crystal comes out as a metal with its U, which suits insulators: a U favours moments, and an order of charges or orbitals that would open a gap can be missed."]}, "run_times": {"relaxation_and_ground_state": ["The learned potential PET-OMat, first guess at the structure, which DFT may not use (10 atoms): 7 s on 4 vCPUs (Intel Xeon).", "r²SCAN+U single point, 18 runs (spin-polarised): from 8 s (10 atoms, 252 k-points, light settings) to 21 s (20 atoms, 108 k-points, light settings) on 4 vCPUs (Intel Xeon), summing to 4.0 min.", "r²SCAN+U single point, 8 runs (spin-polarised): from 6 s (20 atoms, 108 k-points, light settings) to 96 s (40 atoms, 200 k-points) on 16 vCPUs (Intel Xeon), summing to 3.9 min.", "r²SCAN+U search for the lowest filling of the orbitals, 2 runs (10 atoms, 36 k-points, spin-polarised, light settings): 10 to 65 s each on 4 vCPUs (Intel Xeon).", "r²SCAN+U relaxation, 5 runs (spin-polarised): from 14 s (10 atoms, 300 k-points, 5 steps) to 3.4 min (40 atoms, 200 k-points, 5 steps) on 16 vCPUs (Intel Xeon), summing to 5.7 min.", "r²SCAN+U single point (20 atoms, 108 k-points, spin-polarised, light settings): 57 s on 4 vCPUs (Intel Xeon).", "r²SCAN+U single point with band energies, 2 runs (10 atoms, 784 k-points, spin-polarised): 11 s (bands at 194 k-points) and 12 s (bands at 3 k-points) on 16 vCPUs (Intel Xeon).", "Together these used 3.1 vCPU-hours."]}}